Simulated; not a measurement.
{"formula": "SrPd3B", "space_group": "Pm-3m", "property": "orbital make-up of the electronic states", "method": {"name": "r²SCAN, with Löwdin's projections of the states", "program": "our DFT code", "known_error": "In our tests on 61 crystals, our DFT code and VASP agreed within 0.05 eV on a centre and 1 point on a share nine times in ten, but another choice of orbitals often changes a share by 10 to 60% of itself, and typically moves a centre by 0.1 eV, or by 0.3 for an early metal's d and 0.7 for a metal's p."}, "notes": ["Our DFT code projects the states on free atoms' orbitals, made orthogonal by Löwdin's method, and our own script averages over energy, so counts and shares are approximate.", "A shell's centre is the mean energy of the middle 80% of its filled states, over all its element's atoms, and its marks are the means around their 10% and 90% points. Its count includes its share of the bonds, so a formally empty shell has one too.", "Energies are from the Fermi level, and states are counted down to −12 eV, or −17 for B 2p. A shell may have gaps between its marks, so its centre is a mean and needn't be a level. Weight in a distant band can pull a mark far out, and the centre too.", "Densities of states are of both spins, and are converged to about 5%, except beside narrow peaks and in dips. Those at the Fermi level are averaged over about 0.1 eV, so beside a steep edge they take in its tail.", "The rest of the states lies in shells that aren't named, such as most elements' outer s, or in no orbital, as between the atoms. Most metals' empty p shells aren't projected on, so their neighbours' counts and shares take in part of that weight.", "The empty d shell of Sr is projected on for the shares, and not for the counts.", "The d shell of Sr is wide enough to take in part of the neighbours' states, so its weight at the Fermi level can be too high."], "structure": {"cell": {"a": 4.359}, "sites": [["Sr", "1a", 0, 0, 0], ["Pd", "3c", 0, 0.5, 0.5], ["B", "1b", 0.5, 0.5, 0.5]], "relaxed_in": "r²SCAN", "starting_structure": "a calculated one from the Alexandria database"}, "values": {"filled_shells": {"Pd 4d": {"electrons_per_atom": 9.4, "centre_eV": -3.43, "lower_mark_eV": -5.2, "upper_mark_eV": -2.1}, "B 2p": {"electrons_per_atom": 2.6, "centre_eV": -4.09, "lower_mark_eV": -6.1, "upper_mark_eV": -0.5}}, "states_at_the_fermi_level_per_eV_per_atom": 0.77, "mean_states_per_eV_per_atom_in_ranges_from_the_fermi_level": {"−1.5 to 0 eV": 0.21, "−0.3 to 0 eV": 0.6, "0 to 0.3 eV": 0.68, "0 to 1.5 eV": 0.42}, "shares_at_the_fermi_level_percent": {"Pd 4d": 39, "B 2p": 28, "Sr 4d": 7, "the rest": 26}, "states_at_the_fermi_level_per_eV_per_atom_of_its_element": {"Sr 4d": 0.27, "Pd 4d": 0.5, "B 2p": 1.09}}, "ground_state": {"method": "r²SCAN", "program": "our DFT code", "energy_above_hull_meV_per_atom": 111, "magnetic_order": "none"}, "notes_on_the_results": {"notes": ["Within 1.5 eV of the Fermi level the density of states, per eV and atom and averaged over about 0.1 eV, is highest (0.79) at −0.05 eV. It stays above half of that from −0.23 to +0.38 eV. Within 1.5 eV of the Fermi level it is lowest (0.090) at −0.90 eV."]}, "run_times": {"this_property": ["Our DFT code, r²SCAN single point with density of states, 2 runs (5 atoms, 8×8×8 k-mesh, 15×15×15 k-mesh for the density of states): 10 to 20 s each on 4 vCPUs (Intel Xeon).", "Of these, the runs added for the analysis of the shells (methods run: r²SCAN) used 40 vCPU-seconds.", "Of these, the runs added for the analysis of the Fermi level (methods run: r²SCAN) used 80 vCPU-seconds.", "A calculation may also rest on runs that weren't added for it."]}}